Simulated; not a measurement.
{"formula": "Sr2Sc2Bi2S", "space_group": "I4/mmm", "property": "optical response and colour of a metal", "method": {"name": "r²SCAN+rVV10", "program": "dft", "known_error": "In our tests on 21 metals, its reflectance near 633 nm missed the measured one by 4 percentage points in the median, but by 19 to 28 in copper, TiN and AuAl₂, and in an earlier test by 38 in VN."}, "notes": ["The spectrum is that of independent particles, without local fields or spin–orbit coupling. The free electrons' damping isn't calculated, but taken as 0.1 eV. The transitions between bands are smeared by 0.1 eV, and their lifetimes, which would smooth peaks and dips, are left out.", "A reflectance is a flat surface's at normal incidence, and the colour is that of its mirror reflection in daylight. They and ε are means over polarisations. The film is free-standing and has that mean ε, and the sunlight is AM1.5G. The sphere is far smaller than the wavelength, and a value for a range is a mean over photon energy. The dip is the lowest clear local minimum from 390 to 750 nm, and its place is only rough.", "These are the figures of the magnetic order that is given, and can change much with that order. The plasma energy and colour can be far off if the moments are false.", "The lowest plasmon is taken as the first energy at which ε₁ rises through zero with an ε₂ under 2, or under 5 if that zero is sharp. The strongest peak of energy loss can lie far higher. Over 8 eV ε₁ often grazes zero, so the plasmon can be many eV wide, and another zero could have counted. Its energy hasn't been tested against measurement."], "caution": "The crystal's structure or ground state is in some doubt; see the notes after the results.", "structure": {"cell": {"a": 4.893, "c": 17.079}, "sites": [["Sr", "4e", 0, 0, 0.1718], ["Sc", "4c", 0, 0.5, 0], ["Bi", "4e", 0, 0, 0.3745], ["S", "2a", 0, 0, 0]], "relaxed_in": "r²SCAN+rVV10", "starting_structure": "a calculated one from the Alexandria database"}, "values": {"unscreened_plasma_energy_of_free_electrons_eV": 2.28, "least_unscreened_plasma_energy_over_polarisations_eV": 1.46, "polarisation_of_plasmon_and_onset": "across c", "lowest_plasmon_eV": 13.0, "interband_onset_eV": null, "reflectance_percent": {"450 nm": 39, "550 nm": 36, "633 nm": 36, "650 nm": 35}, "permittivity_at_633_nm": {"ε1": 9.5, "ε2": 9.1}, "dip_in_reflectance": {"wavelength_nm": 410, "reflectance_percent": 36}, "interband_ε2": {"0.5 eV": 25, "0.75 eV": 10, "1 eV": 6.5, "1.25 eV": 4.0, "1.5 eV": 4.4, "2 eV": 9.2, "3 eV": 9.8, "5 eV": 6.4}, "colour_CIELAB": {"L*": 67, "a*": -1, "b*": -3, "C*": 3}, "sunlight_absorbed_by_an_opaque_piece_percent": 63, "daylight_through_a_10_nm_film_percent": 39, "width_of_hyperbolic_range_eV": 0.0, "absorption_of_a_small_sphere_in_water_um2_per_um3": {"400 to 700 nm": 13, "700 to 1350 nm": 7.5}, "mean_interband_ε2_from_800_to_2500_nm": 8.2}, "ground_state": {"method": "r²SCAN+rVV10", "program": "dft", "energy_above_hull_meV_per_atom": 46, "magnetic_order": "ferromagnetic"}, "notes_on_the_results": {"notes": ["The free electrons' plasma energy is 2.28 eV (2.6 across c and 1.5 along c). The plasmon is given for light polarised across c, where the crystal conducts best. That polarisation's ε₁ first rises through zero at 1.20 eV, but with an ε₂ of 6.3 that is too damped to count as a plasmon. The lowest zero that is sharp, or has little loss, is the plasmon at 13.00 eV.", "Up to 8 eV, the mean ε₂ of the transitions between bands has local peaks of 12 at 2.6 eV and 5.0 at 6.4 eV. For light polarised across c, the ε₂ of the transitions between bands is already over 1 at 0.3 eV, the lowest energy that is looked at, so no onset is given. A clear window, in which it stays under 1 just above the plasmon, is looked for only where the plasmon lies under 5 eV.", "Between 0.5 and 5 eV, a small sphere of it in water absorbs with its most prominent peak at 1.19 eV, where its cross-section for each volume is 11 μm² per μm³ and ε is −0.21 + 6.5i for the polarisation that absorbs most. By 5 eV that cross-section has risen further, to 79. The sphere's plasmon needs ε₁ near −3.5 and a small ε₂.", "From 0.66 eV to 1.20 eV, ε₁ is negative for one polarisation and positive for another, and that is the widest of several such stretches. But to count as hyperbolic it has to be larger in size than ε₂ in both, and no such range is 0.05 eV wide. Within that stretch it comes nearest at 0.84 eV, where ε is −8.2 + 11i across c and 3.0 + 3.7i along c.", "The remaining notes are on the crystal's structure and ground state.", "DFT often gives a metal weak moments that the real one lacks, so this one's may not be real."]}, "run_times": {"this_property": ["r²SCAN+rVV10 single point with independent-particle optics (7 atoms, 392 k-points, 196-point k-mesh for the optics, 118 bands, k·p interpolation between the k-points, spin-polarised): 2.2 min on 4 vCPUs (AMD EPYC)."]}}